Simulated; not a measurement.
{"formula": "Y2TiNi3Ge4", "space_group": "P-4m2", "property": "optical response and colour of a metal", "method": {"name": "r²SCAN", "program": "dft", "known_error": "In our tests on 21 metals, its reflectance near 633 nm missed the measured one by 4 percentage points in the median, but by 19 to 28 in copper, TiN and AuAl₂, and in an earlier test by 38 in VN."}, "notes": ["The spectrum is that of independent particles, without local fields or spin–orbit coupling. The free electrons' damping isn't calculated, but taken as 0.1 eV. The transitions between bands are smeared by 0.1 eV, and their lifetimes, which would smooth peaks and dips, are left out.", "A reflectance is a flat surface's at normal incidence, and the colour is that of its mirror reflection in daylight. They and ε are means over polarisations. The film is free-standing and has that mean ε, and the sunlight is AM1.5G. The sphere is far smaller than the wavelength, and a value for a range is a mean over photon energy.", "The lowest plasmon is taken as the first energy at which ε₁ rises through zero with an ε₂ under 2, or under 5 if that zero is sharp. The strongest peak of energy loss can lie far higher. Over 8 eV ε₁ often grazes zero, so the plasmon can be many eV wide, and another zero could have counted. Its energy hasn't been tested against measurement."], "values": {"unscreened_plasma_energy_of_free_electrons_eV": 3.17, "least_unscreened_plasma_energy_over_polarisations_eV": 1.08, "polarisation_of_plasmon_and_onset": "across c", "lowest_plasmon_eV": 16.47, "interband_onset_eV": null, "reflectance_percent": {"450 nm": 45, "550 nm": 44, "633 nm": 52, "650 nm": 52}, "permittivity_at_633_nm": {"ε1": -0.75, "ε2": 17}, "interband_ε2": {"0.5 eV": 34, "0.75 eV": 32, "1 eV": 27, "1.25 eV": 29, "1.5 eV": 30, "2 eV": 17, "3 eV": 12, "5 eV": 9.8}, "plasmonic_quality_−ε1/ε2_at_633_nm": 0.04, "colour_CIELAB": {"L*": 74, "a*": 5, "b*": 2, "C*": 5}, "sunlight_absorbed_by_an_opaque_piece_percent": 47, "daylight_through_a_10_nm_film_percent": 31, "width_of_hyperbolic_range_eV": 0.0, "absorption_of_a_small_sphere_in_water_um2_per_um3": {"400 to 700 nm": 16, "700 to 1350 nm": 5.0}, "mean_interband_ε2_from_800_to_2500_nm": 30}, "structure": {"cell": {"a": 4.016, "c": 10.304}, "sites": [["Y", "2g", 0, 0.5, 0.2645], ["Ti", "1a", 0, 0, 0], ["Ni", "1b", 0.5, 0.5, 0], ["Ni", "2g", 0, 0.5, 0.6208], ["Ge", "1c", 0.5, 0.5, 0.5], ["Ge", "1d", 0, 0, 0.5], ["Ge", "2g", 0, 0.5, 0.8503]], "relaxed_in": "r²SCAN", "starting_structure": "a calculated one from the Alexandria database"}, "ground_state": {"method": "r²SCAN", "program": "dft", "energy_above_hull_meV_per_atom": 61, "magnetic_order": "none"}, "notes_on_the_results": {"notes": ["The free electrons' plasma energy is 3.17 eV (3.8 across c and 1.1 along c). The plasmon is given for light polarised across c, where the crystal conducts best. That polarisation's ε₁ first rises through zero at 0.99 eV, but with an ε₂ of 26 that is too damped to count as a plasmon. The lowest zero that is sharp, or has little loss, is the plasmon at 16.47 eV.", "Up to 8 eV, the mean ε₂ of the transitions between bands has a local peak of 33 at 1.4 eV. For light polarised across c, the ε₂ of the transitions between bands is already over 1 at 0.3 eV, the lowest energy that is looked at, so no onset is given. A clear window, in which it stays under 1 just above the plasmon, is looked for only where the plasmon lies under 5 eV.", "At 633 nm, by axis, ε is −1.5 + 18i across c and 0.77 + 17i along c. Depending on the polarisation, it reflects 53% across c and 50% along c, a contrast of 4 points by the unrounded values.", "The absorption of a small sphere of it in water has no strong, clear peak between 0.5 and 5 eV, but rises to 53 μm² per μm³ by 5 eV. The sphere's plasmon needs ε₁ near −3.5 and a small ε₂.", "From 3.68 eV to 4.67 eV, ε₁ is negative for one polarisation and positive for another, and that is the widest of several such stretches. But to count as hyperbolic it has to be larger in size than ε₂ in both, and no such range is 0.05 eV wide. Within that stretch it comes nearest at 4.28 eV, where ε is 2.1 + 11i across c and −1.3 + 10i along c."]}, "run_times": {"this_property": ["r²SCAN single point with independent-particle optics (10 atoms, 384 k-points, 192-point k-mesh for the optics, 153 bands, k·p interpolation between the k-points): 1.8 min on 4 vCPUs (AMD EPYC)."]}}